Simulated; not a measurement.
{"formula": "C12H12Cl3N2Sb", "space_group": "P-1", "property": "orbital make-up of the electronic states", "method": {"name": "r²SCAN+rVV10, with Löwdin's projections of the states", "program": "our DFT code", "known_error": "In our tests on 61 crystals, our DFT code and VASP agreed within 0.05 eV on a centre and 1 point on a share nine times in ten, but another choice of orbitals often changes a share by 10 to 60% of itself, and typically moves a centre by 0.1 eV, or by 0.3 for an early metal's d and 0.7 for a metal's p."}, "notes": ["Our DFT code projects the states on free atoms' orbitals, made orthogonal by Löwdin's method, and our own script averages over energy, so counts and shares are approximate.", "A shell's centre is the mean energy of the middle 80% of its filled states, over all its element's atoms, and its marks are the means around their 10% and 90% points. Its count includes its share of the bonds, so a formally empty shell has one too.", "Energies are from the valence-band top, and states are counted down to −12 eV, or −17 for Sb 5s. A shell may have gaps between its marks, so its centre is a mean and needn't be a level. Weight in a distant band can pull a mark far out, and the centre too.", "The shares of the highest filled and the lowest empty state are means over any states that are degenerate with them. Those within 0.3 eV can differ, since a flatter band nearby can outweigh that state.", "The rest of the states lies in shells that aren't named, such as most elements' outer s, or in no orbital, as between the atoms.", "These states are calculated without spin–orbit coupling, which would split Sb 5p.", "The remaining notes are on the crystal's structure and ground state.", "The gap in r²SCAN+rVV10 is typically 20 to 30% too narrow, by our tests."], "caution": "Some of these results are doubtful; see the notes after them.", "values": {"filled_shells": {"N 2p": {"electrons_per_atom": 3.5, "centre_eV": -5.06, "lower_mark_eV": -10.4, "upper_mark_eV": -1.7}, "H 1s": {"electrons_per_atom": 0.7, "centre_eV": -5.79, "lower_mark_eV": -10.0, "upper_mark_eV": -3.0}, "C 2p": {"electrons_per_atom": 2.8, "centre_eV": -5.07, "lower_mark_eV": -9.4, "upper_mark_eV": -1.7}, "Sb 5s": {"electrons_per_atom": 1.9, "centre_eV": -7.01, "lower_mark_eV": -12.1, "upper_mark_eV": -0.2}, "Sb 5p": {"electrons_per_atom": 1.7, "centre_eV": -3.68, "lower_mark_eV": -5.9, "upper_mark_eV": -1.7}, "Cl 3p": {"electrons_per_atom": 5.5, "centre_eV": -2.1, "lower_mark_eV": -4.0, "upper_mark_eV": -1.0}}, "shares_within_0.3_eV_of_the_valence_band_top_percent": {"Cl 3p": 54, "Sb 5s": 18, "N 2p": 12, "Sb 5p": 5, "C 2p": 5, "H 1s": 2, "the rest": 5}, "shares_within_0.3_eV_of_the_conduction_band_bottom_percent": {"C 2p": 66, "N 2p": 21, "Sb 5p": 4, "Cl 3p": 2, "H 1s": 2, "the rest": 5}, "shares_of_the_highest_filled_state_percent": {"Cl 3p": 53, "Sb 5s": 17, "N 2p": 12, "C 2p": 7, "Sb 5p": 5, "H 1s": 1, "the rest": 4}, "shares_of_the_lowest_empty_state_percent": {"C 2p": 67, "N 2p": 21, "Sb 5p": 4, "Cl 3p": 2, "H 1s": 1, "the rest": 5}}, "structure": {"cell": {"a": 8.856, "b": 9.083, "c": 9.607, "alpha": 73.62, "beta": 74.04, "gamma": 76.96}, "sites": [["N", "2i", 0.0823, 0.0746, 0.2368], ["N", "2i", 0.2882, 0.2445, 0.7533], ["H", "2i", 0.0619, 0.4329, 0.2785], ["H", "2i", 0.1062, 0.7656, 0.6884], ["H", "2i", 0.1089, 0.3698, 0.8829], ["H", "2i", 0.2665, 0.5769, 0.8512], ["H", "2i", 0.2832, 0.9257, 0.1628], ["H", "2i", 0.3218, 0.419, 0.4012], ["H", "2i", 0.3186, 0.5247, 0.1294], ["H", "2i", 0.3454, 0.6735, 0.4157], ["H", "2i", 0.4685, 0.1125, 0.123], ["H", "2i", 0.4985, 0.2904, 0.3492], ["H", "2i", 0.4799, 0.1322, 0.624], ["H", "2i", 0.4903, 0.3859, 0.0854], ["C", "2i", 0.0212, 0.2132, 0.2689], ["C", "2i", 0.1153, 0.3229, 0.2491], ["C", "2i", 0.2305, 0.3655, 0.8167], ["C", "2i", 0.2401, 0.0395, 0.1868], ["C", "2i", 0.2788, 0.2903, 0.1937], ["C", "2i", 0.3184, 0.4802, 0.7987], ["C", "2i", 0.3414, 0.1439, 0.1643], ["C", "2i", 0.3821, 0.4086, 0.1692], ["C", "2i", 0.429, 0.4046, 0.3135], ["C", "2i", 0.438, 0.2319, 0.6732], ["C", "2i", 0.4661, 0.6584, 0.3496], ["C", "2i", 0.4737, 0.471, 0.7115], ["Sb", "2i", 0.0836, 0.0838, 0.783], ["Cl", "2i", 0.0477, 0.6914, 0.3826], ["Cl", "2i", 0.22, 0.814, 0.9548], ["Cl", "2i", 0.2635, 1.0027, 0.5698]], "relaxed_in": "r²SCAN+rVV10", "starting_structure": "a measured one from the Crystallography Open Database"}, "ground_state": {"method": "r²SCAN+rVV10", "program": "our DFT code", "energy_above_hull_meV_per_atom": 190, "magnetic_order": "none"}, "notes_on_the_results": {"notes": ["What a shell has below the lowest energy that is counted, as in the 2s bands of N, O and F, is left out, so its count can be short. That limit may run through a band here, so the marks and centres of N 2p may depend on it."]}, "run_times": {"this_property": ["Our DFT code, r²SCAN+rVV10 single point with density of states (60 atoms, 3×3×3 k-mesh, 7×7×7 k-mesh for the density of states): 3.8 min on 16 vCPUs (AMD EPYC)."]}}